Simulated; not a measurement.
{"formula": "Mn2RhPt5", "space_group": "Pbam", "property": "orbital make-up of the electronic states", "method": {"name": "r²SCAN, with Löwdin's projections of the states", "program": "our DFT code", "known_error": "In our tests on 61 crystals, our DFT code and VASP agreed within 0.05 eV on a centre and 1 point on a share nine times in ten, but another choice of orbitals often changes a share by 10 to 60% of itself, and typically moves a centre by 0.1 eV, or by 0.3 for an early metal's d and 0.7 for a metal's p."}, "notes": ["Our DFT code projects the states on free atoms' orbitals, made orthogonal by Löwdin's method, and our own script averages over energy, so counts and shares are approximate.", "A shell's centre is the mean energy of the middle 80% of its filled states, over all its element's atoms, and its marks are the means around their 10% and 90% points. Its count includes its share of the bonds, so a formally empty shell has one too.", "Energies are from the Fermi level, and states are counted down to −12 eV. A shell may have gaps between its marks, so its centre is a mean and needn't be a level. Weight in a distant band can pull a mark far out, and the centre too.", "Densities of states are of both spins, and are converged to about 5%, except beside narrow peaks and in dips. Those at the Fermi level are averaged over about 0.1 eV, so beside a steep edge they take in its tail.", "The rest of the states lies in shells that aren't named, such as most elements' outer s, or in no orbital, as between the atoms. Most metals' empty p shells aren't projected on, so their neighbours' counts and shares take in part of that weight.", "These states are calculated without spin–orbit coupling, which would split Pt 5d.", "The remaining notes are on the crystal's structure and ground state.", "A non-collinear magnetic order, of which none was calculated, may be lower.", "r²SCAN can give a metal moments that are too large, or that the real one lacks, and can choose the wrong order."], "caution": "The crystal's structure or ground state is in some doubt; see the notes after the results.", "structure": {"cell": {"a": 5.506, "b": 11.014, "c": 3.888}, "sites": [["Mn", "4g", 0.2484, 0.1246, 0], ["Rh", "2b", 0, 0, 0.5], ["Pt", "2d", 0, 0.5, 0.5], ["Pt", "4g", 0.2485, 0.8771, 0], ["Pt", "4h", 0, 0.7516, 0.5]], "relaxed_in": "r²SCAN", "starting_structure": "a calculated one from the Alexandria database"}, "values": {"filled_shells": {"Mn 3d": {"electrons_per_atom": 5.5, "centre_eV": -2.78, "lower_mark_eV": -5.2, "upper_mark_eV": -0.8}, "Rh 4d": {"electrons_per_atom": 8.3, "centre_eV": -2.46, "lower_mark_eV": -5.3, "upper_mark_eV": -0.5}, "Pt 5d": {"electrons_per_atom": 9.0, "centre_eV": -3.54, "lower_mark_eV": -5.9, "upper_mark_eV": -1.0}}, "states_at_the_fermi_level_per_eV_per_atom": 0.71, "mean_states_per_eV_per_atom_in_ranges_from_the_fermi_level": {"−1.5 to 0 eV": 1.15, "−0.3 to 0 eV": 0.73, "0 to 0.3 eV": 0.73, "0 to 1.5 eV": 0.4}, "shares_at_the_fermi_level_percent": {"Pt 5d": 57, "Rh 4d": 21, "Mn 3d": 9, "the rest": 13}, "states_at_the_fermi_level_per_eV_per_atom_of_its_element": {"Mn 3d": 0.24, "Rh 4d": 1.19, "Pt 5d": 0.65}}, "ground_state": {"method": "r²SCAN", "program": "our DFT code", "energy_above_hull_meV_per_atom": 10, "magnetic_order": "ferromagnetic", "kind_of_order_is_decided_in_this_method": false}, "notes_on_the_results": {"notes": ["Within 1.5 eV of the Fermi level the density of states, per eV and atom and averaged over about 0.1 eV, is highest (1.47) at −0.65 eV. Within 1.5 eV of the Fermi level it is lowest (0.14) at the upper end of that range.", "The remaining notes are on the crystal's structure and ground state.", "The magnetic order is undecided, since the lowest states are too close to rank with confidence."]}, "run_times": {"this_property": ["Our DFT code, r²SCAN single point with density of states (16 atoms, 252 k-points, 1,224-point k-mesh for the density of states, spin-polarised): 3.5 min on 16 vCPUs (Intel Xeon)."]}}